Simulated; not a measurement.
{"material": "amorphous Si₆₈Al₂₁B₁₁ oxide", "nominal_atomic_percent": {"Al": 7.39, "B": 3.87, "O": 64.79, "Si": 23.94}, "how_its_cells_were_made": "The learned potential PET-MAD-S 1.6 cooled 6 melts of about 100 atoms (starting temperature 3900 to 4500 K) at 110 to 120 K/ps, with its pressure corrected to DFT's, to 45% of their starting temperature, and then to 300 K in a few ps. VASP, in r²SCAN+rVV10 without spin, then relaxed each glass's atoms and volume at 0 K. Springs kept the hot anions from pairing. So fast a quench leaves more disorder than a real glass has, and the composition may really crystallise or unmix.", "cell": "Number 6 of 6. One cell's values scatter about the glass's.", "atoms_in_the_cell": {"Al": 8, "B": 4, "O": 66, "Si": 24}, "structure": {"method": "A learned potential's quench, last relaxed in r²SCAN+rVV10 by our DFT code.", "cubic_cell_side_angstrom": 11.338, "positions_angstrom": {"Al": [[0.41, 7.09, 8.55], [3.27, 2.71, 3.98], [9.73, 9.22, 9.98], [1.42, 9.68, 10.3], [7.53, 5.68, 5.02], [7.39, 6.49, 1.78], [1.23, 1.54, 9.42], [2.68, 0.15, 7.79]], "B": [[8.35, 3.14, 3.97], [9.69, 6.3, 8.84], [7.24, 1.33, 10.78], [5.51, 7.23, 3.58]], "O": [[1.5, 7.88, 9.82], [10.77, 7.55, 3.47], [3.61, 4.22, 8.4], [8.64, 3.39, 7.45], [1.65, 11.1, 9.28], [8.61, 9.44, 6.9], [1.04, 11.25, 1.7], [6.98, 2.74, 0.16], [10.07, 0.54, 0.7], [8.74, 9.19, 4.26], [2.27, 6.39, 8.18], [1.2, 8.82, 4.86], [4.65, 3.78, 10.73], [4.03, 7.87, 1.31], [8.4, 4.46, 4.2], [6.58, 6.34, 3.48], [6.83, 5.06, 6.51], [1.97, 2.53, 5.15], [8.22, 9.43, 10.71], [1.34, 4.17, 7.09], [2.51, 5.34, 10.52], [4.79, 2.27, 4.79], [3.45, 10.37, 2.35], [10.83, 5.62, 8.55], [6.71, 4.24, 9.09], [10.86, 10.5, 6.2], [2.32, 2.64, 10.16], [9.01, 0.79, 7.1], [10.22, 9.79, 2.26], [10.99, 1.86, 9.89], [10.85, 2.49, 6.28], [3.93, 9.31, 5.03], [6.75, 0.23, 0.09], [9.54, 3.05, 0.47], [3.39, 5.45, 5.98], [5.6, 9.26, 11.01], [1.95, 11.17, 4.21], [10.05, 7.58, 9.39], [7.94, 4.95, 1.29], [4.2, 7.31, 10.06], [1.7, 8.38, 2.33], [8.46, 1.35, 10.16], [1.62, 1.62, 7.63], [5.74, 11.12, 4.58], [6.46, 8.84, 5.72], [6.59, 10.67, 8.99], [8.1, 2.64, 2.68], [8.41, 7.04, 5.61], [8.44, 5.92, 8.52], [11.16, 9.7, 11.12], [4.31, 6.83, 4.0], [5.74, 8.58, 3.31], [2.91, 1.67, 2.62], [3.4, 4.37, 3.53], [4.14, 0.3, 8.67], [10.15, 10.36, 8.75], [8.59, 7.68, 2.03], [3.69, 0.3, 6.11], [1.74, 6.37, 4.1], [0.28, 8.13, 7.22], [2.02, 10.12, 6.73], [6.01, 1.06, 6.96], [6.23, 6.82, 0.54], [6.12, 1.77, 9.58], [8.56, 2.22, 4.98], [2.63, 9.6, 0.1]], "Si": [[2.74, 6.75, 9.76], [2.68, 5.0, 7.33], [9.52, 8.52, 3.0], [2.96, 9.05, 1.54], [1.09, 2.7, 6.44], [9.83, 1.71, 10.94], [3.2, 5.7, 4.36], [1.02, 7.73, 3.65], [8.09, 8.59, 5.63], [7.67, 4.66, 7.81], [2.34, 0.2, 2.65], [5.51, 9.51, 4.61], [10.96, 10.65, 1.17], [2.85, 10.44, 5.3], [8.19, 3.42, 1.27], [3.21, 3.94, 9.99], [5.16, 0.95, 5.57], [6.07, 3.31, 10.18], [5.08, 7.79, 0.06], [9.61, 10.65, 7.27], [0.6, 9.32, 6.27], [6.83, 10.18, 10.56], [9.25, 2.26, 6.45], [5.69, 0.56, 8.48]]}}, "density": {"method": "The volume that VASP's r²SCAN+rVV10 gave after the learned potential's quench.", "known_error": "It was 4% from the measured density (root mean square) in 45 oxide glasses and dense films.", "g_per_cm3": 2.27}, "thermal_conductivity": {"method": "Calculated by the harmonic theory of Allen and Feldman, in r²SCAN+rVV10 without spin, by our plane-wave PAW DFT code. That relaxed the cell's atoms again at its volume, to 0.003 eV/Å, and found its force constants by perturbation theory, at 500 eV and Γ. They were interpolated to 4×4×4 wavevectors, with the long-ranged forces of the Born charges. A mode's diffusivity sums its couplings to the others by the heat flux, and we gave that sum's delta function a Gaussian's standard deviation of 1.5 meV, which is four spacings of the lower half of the modes. The modes have Bose–Einstein statistics, and the structure is frozen at every temperature. Anharmonicity, the long free paths of sound waves, any electrons' heat and a film's interfaces are left out.", "known_error": "It usually reads low, and it failed its check on films. For about 55 bulk oxide glasses at room temperature, it gave a median 0.8 of the measured value, and 0.65 to 1.1 for eight in ten. About a quarter of those were measured as diffusivities, which we multiplied by our own heat capacities. For 19 oxide and nitride films the median was 0.8 too, but that range was 0.5 to 1.6, and it predicted the changes between one laboratory's films no better than assuming none. In–Zn and In–Ga–Zn oxides read 0.45 to 0.75, and no oxide of Hf or Zr could be checked. Other temperatures are nearly unchecked, and the cold values can be much lower still, as Si₃N₄'s was at 100 K.", "at_300_k_w_per_m_k": 0.855, "along_x_y_and_z_at_300_k_w_per_m_k": [0.898, 0.933, 0.733], "by_temperature_w_per_m_k": {"100 K": 0.411, "150 K": 0.582, "200 K": 0.702, "250 K": 0.789, "300 K": 0.855, "400 K": 0.945, "500 K": 1.0, "600 K": 1.04}}, "dielectric_response": {"method": "Perturbation theory in r²SCAN+rVV10 by our DFT code, on a shifted 2×2×2 mesh, with the ions' part from the harmonic modes at Γ. One soft mode can dominate that part in a cell.", "known_error": "These weren't themselves checked against measurements. In 356 oxide cells both constants were a median 2% above those of a method in VASP, whose static constant erred by about 25% against measured oxides. That one was 1.6 to 1.8 times too high for five of nine films with much La or Zr, and only 0.4 to 0.6 of the four highest measured constants, those of Nb₂O₅, SrTa₂O₆, LaLuO₃ and a bismuth borate.", "electronic_dielectric_constant": 2.21, "static_dielectric_constant": 4.38, "mean_born_charges_e": {"Al": 2.69, "B": 2.21, "O": -1.62, "Si": 3.18}}, "run_times": ["r²SCAN+rVV10 relaxation, perturbation theory with a field and Allen–Feldman sums in our DFT code (102 atoms): 388 s on 16 vCPUs (AMD EPYC)."]}